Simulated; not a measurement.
{"formula": "Cu3MoO5(SO4)", "space_group": "Pnma", "property": "refractive index and optical absorption", "method": {"name": "r²SCAN by independent particles, moved to HSE06's gap, without excitons, local fields, phonons or spin–orbit coupling", "program": "dft", "known_error": "We have no test on magnets, and in our tests on 54 other crystals with direct gaps over 1.2 eV, it missed the refractive index measured below the gap by 3% on average."}, "notes": ["The onsets share the error of HSE06's gap. In our tests on nine magnetic oxides of copper, HSE06's gap was always wider than the measured one, by 1.4 eV on average.", "Coordinates of k are in the reciprocal axes of the conventional cell.", "The remaining notes are on the crystal's structure and ground state.", "r²SCAN can choose the wrong magnetic order, or give one to a crystal that really has none."], "caution": "Some of these results are doubtful; see the notes after them.", "values": {"refractive_index_at_long_wavelengths": 1.96, "electronic_permittivity": 3.85, "refractive_index_at_589_nm": 2.02, "refractive_index_at_589_nm_by_polarisation": {"along a": 1.98, "along b": 2.03, "along c": 2.04}, "birefringence_at_long_wavelengths": 0.051, "birefringence_at_589_nm": 0.061, "abbe_number": 22, "onset_of_direct_absorption_at_1_per_μm_eV": 3.59, "onset_above_band_gap_eV": 0.04, "onset_of_direct_absorption_at_10_per_μm_eV": 3.96, "direct_absorption_at_589_nm_per_μm": 0, "efficiency_of_an_ideal_solar_cell_0.5_μm_thick_by_direct_absorption_percent": 0.9}, "structure": {"cell": {"a": 7.428, "b": 6.835, "c": 13.394}, "sites": [["Cu", "4a", 0, 0, 0], ["Cu", "4c", 0.155, 0.25, 0.167], ["Cu", "4c", 0.3307, 0.25, 0.9516], ["Mo", "4c", 0.2427, 0.25, 0.6974], ["S", "4c", 0.1741, 0.25, 0.4092], ["O", "4c", 0.037, 0.25, 0.6324], ["O", "4c", 0.1046, 0.25, 0.0265], ["O", "4c", 0.1928, 0.25, 0.8246], ["O", "4c", 0.2378, 0.25, 0.3051], ["O", "4c", 0.4753, 0.25, 0.0848], ["O", "8d", 0.1353, 0.5329, 0.1659], ["O", "8d", 0.2451, 0.0744, 0.4612]], "relaxed_in": "r²SCAN", "starting_structure": "a calculated one from the Materials Project"}, "ground_state": {"method": "r²SCAN", "program": "dft", "energy_above_hull_meV_per_atom": 0, "magnetic_order": "antiferromagnetic"}, "notes_on_the_results": {"notes": ["Every transition is moved up by 2.47 eV, which makes the least direct gap 3.59 eV, as in HSE06. The band gap in HSE06 is 3.56 eV, and without phonons nothing is absorbed between the two.", "The transition across r²SCAN's least direct gap, at the zone-boundary point k = (0, 0.5, 0.5), is weak: its Kane energy 2|p|²/m is 0.02 eV, as a mean over polarisations (0.00 along a, 0.04 along b and 0.03 along c). No transition at that point up to 3.0 eV higher has a mean Kane energy of 1 eV.", "The polarisations' onsets lie close together: their spread, from where one reaches 1 per μm to where all do, is 0.02 eV.", "Up to 11 eV, the mean ε₂, smoothed by 0.1 eV, has 5 peaks, of which the lowest in energy and the most prominent are 1.6 at 4.4 eV, 2.2 at 5.0 eV, 2.8 at 6.3 eV and 3.7 at 7.4 eV.", "The shift exceeds the gap that it corrects, so the strength of the absorption near the edge is uncertain. Where that absorption is strong, the index is uncertain too, even at long wavelengths. In a magnet one shift for all transitions is crude, and those within an ion's own shell, which colour many such crystals, are missing. Its magnetic order, with its orbitals, has less symmetry than the given structure, and so adds to any difference between polarisations. Domains, or warmth, would average that part out.", "The remaining notes are on the crystal's structure and ground state.", "In its magnetic order, a distortion shifts atoms by up to 0.01 Å, which is averaged out in the structure that is given.", "Without a U, the gap in r²SCAN of a compound with moments on an open d shell can be several times too narrow."]}, "run_times": {"this_property": ["HSE06 single point with band energies (56 atoms, 12 k-points, bands at 6 k-points, spin-polarised): 5.0 min on 32 vCPUs (Intel Xeon).", "r²SCAN single point with independent-particle optics (56 atoms, 72 k-points, 36-point k-mesh for the optics, 434 bands, k·p interpolation between the k-points, spin-polarised): 9.3 min on 16 vCPUs (Intel Xeon).", "r²SCAN single point with independent-particle optics (56 atoms, 72 k-points, 1 k-point for the optics, 89 empty bands, spin-polarised): 10 min on 16 vCPUs (Intel Xeon).", "Together these used 7.8 vCPU-hours."]}}